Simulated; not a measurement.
{"film": "amorphous In–Ga–Zn oxide (In:Ga:Zn = 4:1:1)", "defect": "one H in an oxygen vacancy", "method": "Plane-wave PAW DFT in VASP 6.6.1, with the potentials In_d, Ga_d_GW, Zn, O and H, at 450 eV, in a periodic amorphous cell of about 72 metal atoms, made self-consistent at the one k-point (¼, ¼, ¼). Each run begins with a rough one in PBEsol, which in a charged cell gives a BRMIX warning, as it starts from neutral atoms. Every run is a single point at a structure that r²SCAN relaxed in our DFT code, in a cell that a learned potential had quenched. A defect's structure is a minimum from a search about one site. It needn't be the lowest there, nor its charge the stable one. The cell has one defect for about 100 O, and a uniform background cancels any charge. Its O are matched to the perfect film's by the least movement, which also names any vacant site, and a distance from the defect is from the nearest of that site and its H. r²SCAN and LAK are meta-GGAs, and HSE06 is a screened hybrid. A shift is a core electron's binding energy, as XPS sees it, less its element's mean in the perfect cell. An initial-state shift has no hole, and is that of the depth of r²SCAN's 1s level, for the metals too. A shift with the hole comes from the cost in total energy of taking an electron from one atom's O 1s, In 3d, Ga 2p or Zn 2p shell and out of the cell, while the valence electrons relax, without spin, and the atoms and the other core electrons are held. That cost less the 1s level's depth is set against its mean over eight O, or two atoms of that metal, drawn at random from the perfect cell, and the difference is added to the initial-state shift. A defect's cell is aligned with the perfect one on the levels of the half of the atoms that lie furthest from the defect. The atoms described are any hydroxyl's O, the nearest metal to any H on metal and, where electrons are trapped, the nearby metal or pair of metals whose spheres gain most s electrons in r²SCAN. Beside an H, those must also match the metals that hold the electrons in our DFT code. If that leaves no O or no metal, the most changed one is added, which is that within 4 Å whose 1s level the defect moves most, up or down. In, Ga and Zn count as bonded to O within 2.65, 2.35 and 2.5 Å, and to H within 2.45, 2.2 and 2.25, and H to O within 1.3.", "film's_making": "The film is modelled by 7 cubic, periodic and stoichiometric cells of 174 atoms, with no surface and no hydrogen of their own. A learned potential cooled each from a melt, at 10 K/ps from 1,900 to 700 K, at no pressure. 1 more of this film's cells was dropped for beginning to crystallise. r²SCAN relaxed the cells to zero pressure, though a cube keeps a shear stress of about 1 GPa, and aged them: it put a vacancy (neutral, and +2) or a proton at each O, or a hydride beside each metal atom, relaxed, undid that and relaxed again, and kept any form that was over 0.04 eV lower with no O–O or metal–metal bond. A wider search can still find lower ones. A sputtered or ALD film isn't made so, and its structure may differ.", "known_errors": "An initial-state shift can have the wrong sign beside a defect: in our first 450 or so defects, r²SCAN's hole added 0.4 to 1.0 eV at a hydroxyl, and took 0.3 to 1.0 eV from a metal with trapped electrons, 0.2 ± 0.1 from a hydride's metal and 0.1 ± 0.2 from an O beside a vacancy. Beside a charged defect that was alone, with no free carriers, the shifts would be roughly 0.2 eV higher for each positive charge and lower for each negative one, which can be 100% of them, and that isn't added. The few drawn atoms leave the zero of the shifts with a hole unsure by about 0.04 eV, or 8% of a shift of 0.5 eV. In five defects' cells, a cutoff of 600 eV or four k-points moved r²SCAN's shifts by at most 0.01 eV, or 2% of their mean size. Between gases, such shifts were within about 5% of those of PySCF with all electrons, though each metal had only two or three gases. No larger cell was tried, and no second code has repeated a film.", "lab_check": "Against hydroxyls' measured O 1s shifts in eight crystalline hydroxides and oxyhydroxides, r²SCAN's were 14% (0.16 eV) off on average, mostly too small, which passes our bar of 25%. LAK's and HSE06's were 12% off. In amorphous InGaZnO₄, ZnGa₂O₄ and ZnAl₂O₄, seven separations of O 1s from a metal's line, less the same in that metal's own oxide, were 92% (0.23 eV) off in r²SCAN, which misses that bar, though the sources themselves scatter by 0.1 to 0.3 eV. The shifts of metal–metal bonds in GaSe and InSe had the right sign and were 33% too small, but are too few for a test. No shift at a vacancy or a hydride was checked.", "series": "XPS shifts: single H atoms in oxygen vacancies in amorphous In–Ga–Zn oxide (In:Ga:Zn = 4:1:1)", "cell": {"name": "cell 6, site 173", "atoms_with_no_defect": "In48 Ga12 Zn12 O102", "side_Å": 13.17, "film's_density_g/cm³": 6.37}, "charge": "+1", "hydrogen_is": "H on metal", "metals_about_the_vacant_site_in_the_perfect_film": "In2GaZn", "atoms_within_4_Å_of_the_defect_or_described_below,_by_their_numbers_in_this_cell,_xyz_in_Å": "the vacant site: 0.10 0.43 0.14; H 173: 0.00 0.00 0.00; Ga 51: 0.32 -0.13 -1.62; In 29: -0.95 -1.08 1.51; O 114: 1.04 1.56 -1.85; Zn 70: 2.09 0.62 1.64; O 97: -1.36 -2.29 -0.15; O 166: 0.40 0.09 2.79; In 42: -0.15 2.90 -0.92; O 100: -1.28 -0.12 -2.56; O 79: 1.71 -1.22 -2.07; O 104: 2.79 -1.01 1.08; O 96: -2.20 2.38 -0.93; O 128: -2.92 0.03 1.51; O 99: -1.58 2.35 2.31; O 126: 0.40 -2.78 1.86; O 129: 0.36 3.95 0.71; O 152: 2.35 2.32 2.32; In 23: -2.33 -2.27 -2.02; In 5: -3.31 2.14 1.04; Zn 60: -0.85 1.37 3.86", "atoms": [{"line": "O 1s of atom 114", "is": "the most changed O within 4 Å", "neighbours_(and_how_many_O_each_metal_has)": "Ga at 1.86 Å (3 O), In at 2.01 Å (4 O), In at 2.15 Å (5 O)", "from_the_defect_Å": 2.48, "in_the_perfect_film": "Ga at 1.86 Å (4 O), In at 2.04 Å (5 O), In at 2.08 Å (5 O)", "moved_from_there_Å": 0.19, "initial-state_shift_in_r²SCAN_eV": 0.42, "of_which_the_change_from_the_perfect_film_eV": 0.59, "shift_with_the_hole_eV": {"r²SCAN": 0.51, "LAK": 0.52, "HSE06": 0.55}}, {"line": "Ga 2p of atom 51", "is": "the nearest metal to an H on metal", "neighbours": "O at 1.82, 1.86 and 1.86 Å; H at 1.65 Å; nearest metal In at 3.14 Å", "from_the_defect_Å": 1.65, "in_the_perfect_film": "O at 1.82, 1.86, 1.89 and 1.89 Å; nearest metal In at 2.91 Å", "moved_from_there_Å": 0.09, "initial-state_shift_in_r²SCAN_eV": 0.44, "of_which_the_change_from_the_perfect_film_eV": 0.4, "shift_with_the_hole_eV": {"r²SCAN": 0.28, "LAK": 0.26, "HSE06": 0.29}}], "other_atoms_within_4_Å": {"columns": "the atom (and its neighbours), its distance from the defect in Å, its initial-state shift in r²SCAN, and the change in that from the perfect film, in eV", "rows": ["In 29 (5 O and 1 H, was 6 O) 2.09 0.81 0.38", "Zn 70 (3 O, was 4 O) 2.50 0.74 0.94", "O 97 (In3) 2.67 -0.06 0.08", "O 166 (InGaZn2) 2.69 0.55 0.28", "In 42 (4 O, was 5 O) 2.69 0.62 0.26", "O 100 (In3Ga) 2.87 0.26 0.07", "O 79 (InGa2) 2.95 0.26 0.01", "O 104 (InZn2) 3.16 -0.30 0.34", "O 96 (In4) 3.19 0.50 0.13", "O 128 (In3Ga) 3.29 0.64 0.09", "O 99 (InGaZn) 3.35 0.13 0.03", "O 126 (In2GaZn) 3.36 0.32 0.14", "O 129 (InGaZn) 3.58 0.37 0.08", "O 152 (InZn2) 3.66 -0.50 0.24", "In 23 (6 O) 3.83 -0.35 0.09", "In 5 (6 O) 3.92 0.15 0.09", "Zn 60 (5 O, was 4 O) 3.95 0.37 0.08"]}, "initial-state_shifts_in_r²SCAN_of_the_cell's_101_O": {"mean_change_from_the_perfect_film_of_the_12_within_4_Å_eV": 0.17, "greatest_eV": {"here": 0.66, "at_the_same_sites_in_the_perfect_film": 0.69}, "number_over_+0.8_eV": {"here": 0, "at_the_same_sites_in_the_perfect_film": 0}}, "rough_addition_to_the_shifts_beside_the_defect_if_it_were_alone,_with_no_background_or_free_carriers,_as_a_point_charge_in_the_film's_calculated_static_permittivity_eV": 0.18, "mean_seconds_for_one_hole_on_16_vCPUs,_with_the_last_two_starting_from_r²SCAN's_orbitals": {"the start in PBEsol": 236, "r²SCAN": 361, "LAK": 514, "HSE06": 2323}, "run_times": ["r²SCAN ground state, with core levels and field gradients, in VASP, 2 runs (174 atoms): 588 to 996 s each on 16 vCPUs (AMD EPYC).", "single points with a core hole in r²SCAN, then LAK, then HSE06, in VASP, 2 runs (174 atoms): 3,311 to 3,562 s each on 16 vCPUs (AMD EPYC, Intel Xeon).", "LAK ground state, with core levels and field gradients, in VASP (174 atoms): 1,030 s on 16 vCPUs (Intel Xeon).", "HSE06 ground state, with core levels and field gradients, in VASP (174 atoms): 3,519 s on 16 vCPUs (AMD EPYC)."]}